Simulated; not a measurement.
{"formula": "CuAs2O4", "space_group": "P4_2/mbc", "property": "barrier to an ion's migration", "of": {"ion": "Cu", "charge": 2, "mechanism": "vacancy", "path": "the easiest"}, "method": {"name": "HSE06 in a supercell, on paths from nudged elastic bands in the learned potential PET-OMat", "program": "The DFT code, with UPET 0.3.1 and ASE 3.30 for the paths", "known_error": "In our tests on 21 barriers of charged defects in insulators, nearly all of them vacancies, HSE06 missed the measured one by 0.16 eV on average and was too low in 17, where r²SCAN missed by 0.13 eV; none of those tests was on a magnet."}, "notes": ["The barrier is the least energy, above the lowest form of one isolated vacancy, at which the hops that were found join into an endless path. The energy to make the vacancy, its binding to other defects, and zero-point motion are left out.", "The potential's own figures come from structures that the learned potential PET-OMat relaxed and DFT didn't. The potential was trained on PBE, and has no notion of charge.", "HSE06 samples the supercell's whole zone with one special k-point.", "Within one search, any second potential only recalculates the energies, with no atom moved, and its figures aren't given here.", "The search follows a limited number of forms and hops, and can miss a lower path.", "Fixed settings of the search for hops, unless a run says otherwise: BFGS relaxes the defect's forms to 0.015 eV/Å or for 150 steps, whichever comes first. Each hop is first relaxed halfway along, in up to 5 of the roomiest ways past the atoms in between. Only hops that may bear on a barrier, and a few more, get a band, by one of those ways. Another way gets one only if its middle lies below that band's top, so a lower way can be missed. A band starts with 5 to 9 images between its ends, and has springs of 1 eV/Å² and the improved tangent. FIRE moves it to 0.3 eV/Å or for 25 steps, and then, with its top image climbing and looser limits for the others, to 0.04 eV/Å or for 80 steps. A band that passes a resting place is split there. A top image that hasn't settled is then moved on its own, by BFGS. A hop is given up if its ends relax to other places, if over 0.12 eV/Å is left on its top image, or if an atom jumps over 2.2 Å between images. In a larger cell BFGS relaxes each form and saddle to 0.01 eV/Å or for 110 steps, with a saddle kept from moving along its unstable mode, or along its band if none is found. It counts as lost there if its fastest atom's distance to one of its 4 nearest neighbours changes by over 0.3 Å. Any band still running 120 minutes into the search is stopped, and so is any relaxation at 180 minutes.", "Fixed settings of the denser bands in PET-OMat: up to 12 hops that still have no saddle, and may decide the easiest path or the barrier that was asked for, get such bands from two starts, and keep the lower. Those have 7 to 35 images between their ends, whatever number the run has set, and springs of 5 eV/Å². FIRE moves them whole for up to 250 steps, and only then do their top images climb, by BFGS. They are given up 220 minutes into the search, and in this potential the search's other two limits on time are 180 minutes longer than usual.", "Fixed settings of DFT's correction of a hop: it takes up to 10 quasi-Newton steps, which start from the potential's force constants and move no atom over 0.2 Å. They end once the next is predicted to change the energy by under 0.02 eV, or 0.06 after the last that is allowed, and that change is added. A saddle whose first forces reach 0.15 eV/Å (rms) is also tested by a step off it, if any step is left. HSE06 takes its own such steps after the semilocal functional's, from that one's geometry and force constants wherever it has settled the cell.", "The remaining notes are on the crystal's structure and ground state.", "r²SCAN can choose the wrong magnetic order, or give one to a crystal that really has none."], "caution": "Some of these results are doubtful; see the notes after them.", "structure": {"cell": {"a": 8.683, "c": 5.543}, "sites": [["Cu", "4d", 0, 0.5, 0.25], ["As", "8h", 0.1587, 0.2035, 0], ["O", "8g", 0.2047, 0.7047, 0.25], ["O", "8h", 0.1222, 0.4039, 0]], "relaxed_in": "r²SCAN", "starting_structure": "a measured one from the Crystallography Open Database"}, "values": {"barrier_eV": 1.02, "path_crosses_the_crystal": "along c", "hops_calculated_in_DFT": [{"between": "two Cu sites", "length_Å": 2.77, "direction": "along c", "saddle_above_the_lowest_form_eV": 1.02}], "neighbours_of_the_moving_ion": {"at_the_limiting_saddle": "2 O at 1.79 Å", "nearest_other_atom_there": "O at 2.41 Å", "nearest_O_there_had_they_not_moved": "1.33 to 1.53 Å", "nearest_O_when_it_is_on_its_lattice_site": "4 at 1.93 Å"}, "by_the_learned_potential_alone": {"barrier_without_size_correction_eV": null, "energies_along_the_limiting_hop_without_size_correction_eV": [0.0, 0.03, 0.12, 0.83, 0.05, 0.04, 0.02], "limiting_hop_bows_by_Å": 0.1}}, "ground_state": {"method": "r²SCAN", "program": "dft", "energy_above_hull_meV_per_atom": 0, "magnetic_order": "ferromagnetic"}, "notes_on_the_results": {"notes": ["The supercell has 56 atoms and repeats every 10.3 Å, with the crystal's lattice held. The vacancy is made by removing Cu²⁺, against a uniform background charge, so no polaron goes with it. The lattice is r²SCAN's, and HSE06's own could give another barrier. The potential has no notion of charge, so its own energies may be those of another charge.", "In PET-OMat the perfect supercell is slightly unstable: relaxed from small random shifts, its atoms end up to 0.35 Å from their sites, and its energy falls by 0.8 meV per atom, or 0.04 eV in all. The hops are those of the distorted supercell, with one of each kind standing for the rest, though sites that should be alike differ by 0.02 eV.", "The barrier isn't corrected for the strain between the defect and its periodic copies, which is often worth 0.1 eV. The potential's correction, from a cell of 224 atoms (16.5 Å), wasn't applied, since its energies shift there against each other by up to 0.16 eV, which is more than strain would explain, so the cell's size may matter more than usual. With the larger cell's energies, the potential's own barrier would go from 0.83 to 0.67 eV. No elastic band was run there, and its forms and saddles were only relaxed again, so one of them may have turned into another. By a sum over point charges, the charge's interaction with its copies makes the barrier too high by about 0.5 eV divided by the static permittivity, which wasn't calculated.", "For comparison, r²SCAN by the DFT code puts the limiting saddle 1.00 eV above the same form of the vacancy, in the same supercell, where HSE06 has 1.02.", "The supercell's net moment is 7.0 μB with the vacancy at rest, and 7.0 at the saddle, where the moving Cu has 0.7. Each was started from one pattern of spins, and other states of the spins or orbitals, which weren't searched, could shift the barrier.", "On the vacancy as r²SCAN had relaxed it, HSE06 found forces of 0.42 eV/Å (rms), and took 2 steps, which moved atoms by up to 0.06 Å. On the saddle as r²SCAN had relaxed it, HSE06 found forces of 0.31 eV/Å (rms), and took 2 steps, which moved atoms by up to 0.22 Å.", "Of 2 candidate hops, the potential has a finished band for each. With no correction for the cell's size, it has the limiting hop's top at 0.83 eV. The lowest hop that this calculation left to the potential is one of 6.14 Å along ⟨110⟩, with its top at 2.39 eV by a path that bows 2.6 Å.", "HSE06's barrier was sought only for the easiest path. In the semilocal functional, the easiest path takes 1.00 eV, and joining hops into one network in all three directions takes 3.08 eV, by a calculation that rests partly on structures which only the potential relaxed. The search tries no hop longer than 6.3 Å, and the 3.08 eV hop is nearly that long, so it may have missed a lower path. As the potential relaxes it, the path of the 3.08 eV hop bows 2.6 Å, so there may be other ways between its ends, which weren't followed.", "The potential's own barrier has no value, since the top of a hop that may decide the barrier changes from 0.83 to 0.67 eV between supercells of 56 and 224 atoms. Taken as they stand, its energies give 0.83 eV in this supercell. PET-OMat takes no spins as input, and learned mostly from parallel ones.", "The remaining notes are on the crystal's structure and ground state.", "Without a U, the gap in r²SCAN of a compound with moments on an open d shell can be several times too narrow."]}, "run_times": {"this_property": ["PBEsol+U single point, 2 runs (28 atoms, 8 k-points, spin-polarised): 19 to 23 s each on 4 vCPUs (Intel Xeon).", "PBEsol+U search for the lowest filling of the orbitals (28 atoms, 8 k-points, spin-polarised, light settings): 4.4 min on 4 vCPUs (Intel Xeon).", "HSE06 single point, 9 runs (spin-polarised): from 18 s (28 atoms, 4 k-points) to 82 s (55 atoms, 1 k-point, charged cell) on 16 vCPUs (AMD EPYC), summing to 9.5 min.", "r²SCAN single point, 11 runs (spin-polarised): from 10 s (28 atoms, 4 k-points) to 38 s (55 atoms, 1 k-point, charged cell) on 4 vCPUs (AMD EPYC), summing to 5.4 min.", "The learned potential PET-OMat, relaxations and nudged elastic bands for a vacancy's hops, then single points of the smaller cell in MACE-MPA-0 (55 atoms, at least 2 paths, minima and saddles relaxed again with 223 atoms): 17 min on 16 vCPUs (AMD EPYC).", "The learned potential PET-OMat, finite-difference Hessian to precondition DFT's steps, 2 runs (55 atoms): 31 to 33 s each on 4 vCPUs (AMD EPYC).", "Together these used 7.9 vCPU-hours."]}}